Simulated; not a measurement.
{"formula": "WS1.872O0.128", "space_group": "R3m", "property": "random alloy", "of": {"alloy": "W(S1-xOx)2", "x": 0.064}, "method": {"name": "r²SCAN+rVV10 on a special quasirandom cell of 117 atoms, at 0 K and without the entropy of mixing; the gap is HSE06's without spin–orbit coupling, self-consistent on one k-point, plus what a dense mesh adds in the end members, and with degenerate band edges averaged", "program": "The DFT code, and icet 4.0 for the arrangement", "known_error": "In our tests on 150 semiconductors to which it gave 1 to 4 eV, HSE06 missed the measured gap by 0.3 eV on average, and was up to about 1 eV too narrow in ionic ones."}, "notes": ["A point with no name holds a band edge of an end member, and in the alloy may lie on a valley's slope.", "In our tests two codes' mixing energies differed by up to 1.3 meV per atom, which here would be 0.03 eV in the interaction parameter.", "The cell holds only 5 O atoms, so it is a rough stand-in for a random alloy, above all for the bowing.", "The distances are means over each shared site's 3 nearest atoms.", "O is spread evenly over 2 kinds of site, though real atoms may prefer one.", "The formation energy is relative to bcc W, orthorhombic S₈ and O₂ molecules.", "Coordinates of k are in the reciprocal axes of the conventional cell."], "structure": {"cell": {"a": 3.144, "c": 18.791}, "sites": [["W", "3a", 0, 0, 0], [{"S": 0.936, "O": 0.064}, "3a", 0, 0, 0.2516], [{"S": 0.936, "O": 0.064}, "3a", 0, 0, 0.4157]], "relaxed_in": "r²SCAN+rVV10", "starting_structure": "one between the relaxed WS2 and WO2, both begun in the structure of WS2, which is a measured one from the Crystallography Open Database"}, "values": {"band_gap_eV": 1.66, "band_gap_with_spin_orbit_eV": 1.53, "gap_type": "indirect", "valence_top_at": "zone-boundary point k = (0, 0, 1.5)", "conduction_bottom_at": "near k = (0.17, 0.17, 0)", "least_direct_gap_at_the_points_calculated_eV": 2.39, "gaps_to_the_conduction_edge_at_other_points_eV": {"near k = (0.33, 0.33, 0)": 1.66}, "bowing_at_this_x_eV": 0.33, "bowing_with_spin_orbit_eV": 0.21, "end_members_gaps_in_this_structure_eV": {"WS2": 1.6, "WO2": 1.64}, "mixing_energy_meV_per_atom": 15.5, "interaction_parameter_eV_per_shared_site": 0.389, "formation_energy_eV_per_atom": -0.975, "density_g_per_cm3": 7.62, "volume_Å3_per_atom": 17.87, "volume_above_vegards_law_percent": 1.4, "mean_nearest_neighbour_distances_Å": {"W–S": 2.41, "W–O": 2.07}}, "ground_state": {"method": "r²SCAN+rVV10", "program": "dft", "energy_above_hull_meV_per_atom": 20}, "notes_on_the_results": {"notes": ["The gap with spin–orbit coupling is HSE06's, less the 0.13 eV that the coupling takes from r²SCAN+rVV10's gap in this cell.", "The bowing is of the gap from zone-boundary point k = (0, 0, 1.5) to near k = (0.17, 0.17, 0), which is 1.60 eV in WS2 and 2.82 in WO2.", "Among measured and predicted phases the hull is of WS2 (P6_3/mmc) and WO2 (Pnma), and lies 4 meV per atom below the end members in this structure, from which the mixing energy is taken.", "The structure is the supercell's average, in WS2's symmetry, and the atoms lie up to 0.51 Å from its sites. A learned potential took the relaxation's first steps, and DFT finished it."]}, "run_times": {"this_property": ["r²SCAN+rVV10 single point, 3 runs (3 atoms): from 2 s (108 k-points) to 14 s (196 k-points, spin-polarised) on 4 vCPUs (AMD EPYC), summing to 22 s.", "r²SCAN+rVV10 relaxation, 2 runs (3 atoms): 5 s (722 k-points, 4 steps) and 8 s (196 k-points, 7 steps) on 4 vCPUs.", "r²SCAN+rVV10 single point with band energies, 2 runs (3 atoms, 196 k-points): 3 s (bands at 37 k-points) and 4 s (bands at 151 k-points) on 4 vCPUs (AMD EPYC).", "r²SCAN+rVV10+SOC single point with band energies, 2 runs (3 atoms, 108 k-points): 3 s (bands at 11 k-points) and 3 s (with a search for the band edges over many further k-points) on 4 vCPUs (AMD EPYC).", "The learned potential PET-MAD, first guess at the structure, which DFT may not use (3 atoms): 11 s on 4 vCPUs (AMD EPYC).", "r²SCAN+rVV10 single point, 3 runs (3 atoms): from 6 s (256 k-points, spin-polarised) to 8 s (312 k-points) on 4 vCPUs (AMD EPYC), summing to 20 s.", "r²SCAN+rVV10 relaxation, 4 runs (3 atoms): from 8 s (196 k-points, 7 steps) to 12 s (256 k-points, 10 steps) on 4 vCPUs (AMD EPYC), summing to 38 s.", "r²SCAN+rVV10 relaxation (117 atoms, 2×2×2 k-mesh, 6 steps): 2.4 min on 16 vCPUs (AMD EPYC).", "r²SCAN+rVV10 single point with band energies, 4 runs (3 atoms): from 5 s (256 k-points, bands at 21 k-points) to 8 s (256 k-points, bands at 182 k-points) on 4 vCPUs (AMD EPYC), summing to 23 s.", "r²SCAN+rVV10 single point with band energies (117 atoms, 1 k-point, bands at 7 k-points): 57 s on 16 vCPUs (AMD EPYC).", "The learned potential PET-MAD, relaxations of the shaken end members, with the choice of their supercell (117 atoms): 80 s on 4 vCPUs (AMD EPYC).", "HSE06 single point with band energies, 4 runs (3 atoms, bands at 3 k-points): from 6 s (39 k-points) to 15 s (432 k-points) on 16 vCPUs (AMD EPYC), summing to 42 s.", "icet and the learned potential PET-MAD, search for a special quasirandom structure, and its relaxation to start DFT from (117 atoms): 2.3 min on 4 vCPUs (Intel Xeon).", "r²SCAN+rVV10+SOC single point with band energies, 2 runs (3 atoms, 39 k-points, bands at 3 k-points): 6 to 7 s each on 4 vCPUs (AMD EPYC).", "r²SCAN+rVV10+SOC single point with band energies (117 atoms, 1 k-point, bands at 2 k-points): 2.3 min on 16 vCPUs (AMD EPYC).", "HSE06 single point with unfolded bands (117 atoms, 1 k-point, bands at 3 k-points): 28 min on 32 vCPUs (AMD EPYC).", "Together these used 17 vCPU-hours.", "Of these, the runs added for a random alloy's supercell (methods run: r²SCAN+rVV10, a learned potential, HSE06, r²SCAN+rVV10+SOC) used 17 vCPU-hours.", "A calculation may also rest on runs that weren't added for it.", "Its runs, timed or not, include those on its pure end members."]}}